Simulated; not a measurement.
{"formula": "InS", "space_group": "R3m", "property": "point defect", "of": {"defect": "Se on S's site", "site": ["S", "3a", 0, 0, 0.4959]}, "method": {"name": "r²SCAN+rVV10 supercell at one k-point, searched from several starting structures in PBEsol, corrected for its size, and set against HSE06's band edges", "program": "VASP 6.6.1, with our DFT code for the band edges and the permittivity, and pydefect 0.10.1 for the correction"}, "notes": ["Charges from +2 to −2 were calculated, in a supercell of 48 atoms whose images lie 11.4 Å apart. There, at one mean-value k-point, away from Γ, VASP relaxed 16 defect structures with PBEsol, and then, with r²SCAN+rVV10, the best at each charge that the defect held. A relaxation stops, often at its first step in the second functional, once it is predicted to gain under 4 meV more in the first or 8 meV in the second, and that gain is counted. One that runs out of steps may have up to 50 meV left. The size correction (after Kumagai and Oba) uses a static permittivity of 6.7 to 9.8 by axis. Of two sites it is on the one that is lowest at a charge of 0, by 0.00 eV in PBEsol. Its other charges were started only there, and on another site its levels may differ.", "An electron that might trap itself beside it wasn't sought. Only the nearest neighbours are listed, so longer bonds may be left out.", "The remaining notes are on the crystal's structure and ground state.", "The gap in r²SCAN+rVV10 is typically 20 to 30% too narrow, by our tests."], "caution": "Some of these results are doubtful; see the notes after them.", "values": {"host_band_gap_eV": 1.66, "stable_charges": [0], "transition_levels": [], "formation_energy_with_fermi_level_at_valence_band_top_eV": {"0": 0.04}, "formation_energy_with_fermi_level_in_mid_gap_eV": 0.04, "growth_for_these_energies": {"favours_the_defect": "most", "chemical_potentials_from_elements_at_0_K_eV": {"Se": -1.01, "S": -1.09}, "in_equilibrium_with": ["solid InSe from the Materials Project"]}}, "structure": {"cell": {"a": 3.869, "c": 24.354}, "sites": [["In", "3a", 0, 0, 0], ["In", "3a", 0, 0, 0.1146], ["S", "3a", 0, 0, 0.2853], ["S", "3a", 0, 0, 0.4959]], "relaxed_in": "r²SCAN+rVV10", "starting_structure": "a calculated one from the Open Quantum Materials Database"}, "ground_state": {"method": "r²SCAN+rVV10", "program": "our DFT code", "energy_above_hull_meV_per_atom": 14, "magnetic_order": "none"}, "notes_on_the_results": {"notes": ["Aligned by the mean electrostatic potential, HSE06's valence-band top lies 0.27 eV below r²SCAN+rVV10's, and its conduction-band bottom 0.16 eV above r²SCAN+rVV10's, whose gap is 1.22 eV with the supercell's settings. Unless it is said below, a deep level stays put while those edges move, so its depth changes by that edge's shift.", "The defect is neutral at every Fermi level, with no level in the gap.", "At a charge of 0, it has 3 In at 2.62 Å, where S had 3 In at 2.52 Å.", "These numbers aren't settled, and are only for information. With the Fermi level at the valence-band top, the formation energy came out at 4.72 eV at a charge of −2.", "The remaining notes are on the crystal's structure and ground state.", "The crystal lies 14 meV per atom above another structure of this formula, a measured one (COD 1540925) in space group Pnnm."], "on_the_method": {"known_error": "This sort of defect wasn't checked systematically, but donors' levels deeper than 0.1 eV were 0.4 eV from measured ones on average, and anion vacancies' 0.6 eV; formation energies were 0.5 eV off for Schottky and Frenkel pairs, nearly all in halides, and a like calculation of neutral oxygen vacancies was 0.8 eV off."}}, "run_times": {"this_property": ["Our DFT code, r²SCAN single point, 2 runs (4 atoms): 6 s (100 k-points) and 9 s (432 k-points) on 4 vCPUs (AMD EPYC).", "Our DFT code, r²SCAN single point with band energies, 2 runs (4 atoms, 100 k-points): 6 s (bands at 3 k-points) and 9 s (bands at 82 k-points) on 4 vCPUs (AMD EPYC).", "Our DFT code, HSE06 single point with band energies (4 atoms, 196 k-points, bands at 1 k-point): 36 s on 16 vCPUs (AMD EPYC).", "Our DFT code, r²SCAN single point with band energies (4 atoms, 256 k-points, bands at 4 k-points): 6 s on 4 vCPUs (AMD EPYC).", "Our DFT code, r²SCAN DFPT Γ-point phonons, permittivity and Born charges with their ground state (4 atoms, 256 k-points, 1,372-point k-mesh for the density and further k-points of its own for the field's response): 35 s on 16 vCPUs (AMD EPYC).", "pydefect, finite-size charge corrections, 13 runs: 2 s each on 4 vCPUs (Intel Xeon), summing to 26 s.", "Its runs, timed or not, include those on the perfect crystal, and any on an element, but not those behind its hull of competing phases."]}}